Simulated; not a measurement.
{"material": "amorphous SiO₂/largely crystalline HfO₂ with an oxide layer of 75% Zr and 25% Ga", "family": "dipole layers between amorphous silica and largely crystalline hafnia", "design": {"dopant": "Ga", "codopant": "Zr", "share": 75}, "added_cations_1e14_per_cm2": {"Ga": 1.81, "Zr": 5.44}, "method": "Learned potentials made this structure. NEP89 quenched the two films, and PET-MAD relaxed them, and then, with every mass set to 25 u, melted the middle of the stack at 5000 K, held it at 3200 K for 4.5 ps, cooled it to 1400 K in 9 ps and then to 100 K, and relaxed it. r²SCAN at 500 eV (PAW, Γ point, dipole correction) then relaxed it for up to 12 steps, towards 0.12 eV/Å. Atoms tagged 0 stayed where the potentials put them, and those tagged 2 moved as one body. The undoped stacks' and crystalline oxides' values were calculated beforehand in the DFT code, with the same PAW files. A threshold shift is the vacuum step of a blank, which is the same stack with a layer of HfO₂, less this stack's.", "check_against_measurements": "This method missed its check: for six elements, differences between mean shifts were 0.32 V off, where 0.25 was allowed and predicting no change gives 0.44. That supports a large change's direction, and not its size. The other quantities are unchecked. No measured shift was compared for Ga. No measured shift was compared for Zr.", "limits": "There is no silicon channel, gate metal or fixed charge, and the layer was put at the interface by hand. The potentials have no explicit long-range electrostatics. PET-MAD's energies favour large dipoles more than r²SCAN's do, so it probably exaggerates differences between layers. The slab's free faces can set its gap. The melt's height is fixed by an assumed volume for each oxide, which the added thickness mostly repeats.", "note": "This is one small glass. Its step scatters from glass to glass by 0.6 to 1.2 V, depending on the layer, so only the mean of many is a prediction. A state's shares are as the DFT code divides it among the atoms, and another division would give other shares.", "zero_of_the_shifts": "The blank only adds HfO₂ to HfO₂, which should shift nothing, yet its vacuum step lies 0.26 ± 0.05 V from that of the stack with no layer, for an unknown cause. So the zero of these shifts is unsure by about that much, and those from the blank were mostly more negative than the measured ones. This layer's mean shift is negative from the blank and positive from the stack with no layer, so the calculation doesn't show which way it moves a threshold.", "threshold_shift_of_all_cells_V": {"mean": -0.152, "standard_error": 0.068, "cells": 128, "mean_from_the_stack_with_no_layer": 0.113}, "r2SCAN": {"vacuum_step_hafnia_less_silica_eV": -1.557, "slab_gap_eV": 3.953, "highest_filled_state_shares": {"Si": 0.0, "O": 0.96, "Hf": 0.03, "Zr": 0.01, "Ga": 0.0}, "lowest_empty_state_shares": {"Si": 0.0, "O": 0.4, "Hf": 0.6, "Zr": 0.0, "Ga": 0.0}, "threshold_shift_V": 0.03, "largest_force_left_eV_per_angstrom": 0.052, "dopants": {"Ga": {"effective_coordination_number": 3.92, "oxygen_bond_angstrom": 1.85, "share_of_its_oxygens_on_Si": 0.29, "share_of_its_oxygens_on_Hf": 0.43}, "Zr": {"effective_coordination_number": 5.54, "oxygen_bond_angstrom": 2.107, "share_of_its_oxygens_on_Si": 0.26, "share_of_its_oxygens_on_Hf": 0.67}}, "Si_O_Si_bridges": 43, "oxygens_on_one_Si": 10, "O_O_bonds": 0}, "structure_from_the_learned_potentials": {"cell_angstrom": [10.5, 10.5, 29.0], "elements": "Si Si O O Si O Si O Si Si O O O O O O Si O O Si O O Si O O O O O Si O O O O Si O O Si Si O O Si O Si Si O O Si Si O O O O O O Si O O O O O O O Si O O Si O Si Si O O Si O O O Hf Hf O Hf Hf O Hf Hf O O O O O O Hf O O O O O O O O O Hf Hf O O O Hf Hf O O O Hf O O O O Hf O Hf O O Hf Hf O Hf Hf Hf Hf O O O O O Hf O Hf O O O O O Hf O O O Hf Zr O O O O Zr O O O O Zr O Ga Zr O O Zr O O Ga O O Zr", "tags": "10101111000111100010000110110000000110011110001110101001110001100001000111221222111212212211122122212112111212222121112212112121112222112121112211111111111111111111111", "positions_angstrom": [[0.768, 2.813, 11.953], [3.743, 7.962, 6.17], [2.938, 7.564, 18.366], [6.683, 7.696, 8.065], [9.43, 5.034, 12.935], [1.198, 7.756, 9.54], [7.898, 9.1, 15.394], [2.713, 5.626, 9.208], [7.82, 4.75, 7.223], [2.595, 2.684, 7.5], [5.491, 1.182, 6.337], [8.366, 7.608, 15.077], [3.578, 5.326, 12.791], [9.247, 9.795, 15.926], [6.773, 9.836, 9.993], [7.615, 5.301, 8.742], [2.109, 6.927, 8.48], [10.08, 1.79, 8.336], [6.332, 6.635, 10.532], [6.416, 6.373, 8.95], [4.412, 10.348, 8.299], [3.906, 3.559, 7.819], [4.159, 0.345, 6.762], [3.257, 2.356, 19.648], [6.266, 6.378, 13.199], [9.396, 4.462, 7.06], [4.138, 2.786, 12.548], [4.847, 0.711, 11.021], [6.806, 7.455, 6.454], [1.114, 6.364, 7.348], [6.284, 1.548, 8.833], [2.072, 2.208, 8.936], [2.573, 7.153, 5.318], [4.028, 4.717, 8.94], [5.128, 5.672, 8.287], [0.432, 1.659, 10.867], [10.493, 8.829, 9.304], [6.64, 1.864, 7.268], [7.368, 5.939, 6.198], [1.987, 3.744, 11.428], [7.777, 0.868, 13.425], [9.99, 3.779, 12.071], [7.976, 9.529, 11.077], [9.496, 8.738, 6.526], [3.752, 9.564, 5.87], [1.523, 3.654, 6.826], [4.924, 1.393, 12.539], [0.759, 1.322, 9.34], [4.404, 4.17, 10.41], [0.493, 5.216, 5.13], [8.561, 5.982, 11.941], [6.892, 3.44, 6.991], [3.877, 9.436, 16.198], [9.544, 8.254, 8.087], [1.056, 6.641, 5.756], [9.397, 9.058, 10.459], [6.456, 1.726, 13.006], [0.839, 10.215, 9.117], [3.296, 7.754, 7.735], [2.926, 1.389, 6.609], [8.011, 1.134, 6.87], [8.36, 0.299, 12.033], [3.522, 4.073, 11.781], [10.473, 7.84, 5.573], [5.292, 7.533, 5.838], [9.605, 1.288, 6.842], [10.063, 10.273, 6.46], [5.519, 0.309, 9.545], [0.107, 3.94, 6.122], [7.954, 8.522, 5.983], [10.096, 2.412, 5.734], [7.146, 6.786, 11.952], [8.411, 4.401, 14.018], [5.568, 0.374, 18.143], [1.857, 3.911, 22.053], [8.576, 0.41, 23.434], [6.886, 9.103, 18.542], [4.575, 7.416, 21.859], [3.33, 0.412, 23.444], [5.991, 2.162, 22.334], [5.792, 7.311, 18.265], [2.351, 1.744, 14.882], [1.652, 1.939, 18.402], [9.827, 3.914, 21.848], [8.51, 2.313, 19.747], [9.826, 0.413, 21.852], [4.626, 2.166, 23.81], [5.35, 9.158, 20.093], [4.576, 0.416, 21.856], [0.743, 5.662, 22.334], [0.364, 7.353, 18.109], [0.507, 1.97, 20.21], [8.112, 0.235, 18.295], [9.824, 7.414, 21.849], [1.856, 7.414, 22.054], [1.1, 2.364, 16.428], [9.874, 2.165, 23.808], [7.434, 9.163, 23.858], [7.433, 5.658, 23.863], [9.951, 1.144, 16.183], [5.99, 9.162, 22.336], [0.874, 3.862, 18.619], [5.608, 4.377, 15.289], [2.183, 2.163, 23.87], [9.673, 7.521, 19.742], [9.561, 0.308, 19.773], [3.231, 5.55, 20.004], [2.184, 9.163, 23.869], [1.185, 2.075, 13.326], [3.328, 7.413, 23.446], [7.105, 0.412, 22.043], [4.576, 3.92, 21.859], [1.856, 0.413, 22.056], [8.251, 5.273, 16.689], [0.743, 2.162, 22.338], [5.736, 2.137, 20.106], [7.134, 5.781, 18.306], [5.788, 5.645, 20.165], [9.875, 9.159, 23.809], [8.579, 7.409, 23.435], [9.799, 3.858, 19.811], [7.432, 2.16, 23.857], [4.297, 0.562, 19.706], [4.388, 7.227, 19.72], [0.742, 9.162, 22.337], [1.777, 5.748, 18.467], [7.106, 3.912, 22.044], [8.358, 7.571, 18.007], [6.19, 3.936, 18.18], [8.265, 9.054, 20.088], [7.102, 7.41, 22.05], [3.328, 3.912, 23.445], [9.874, 5.66, 23.806], [8.579, 3.91, 23.433], [0.522, 5.807, 20.2], [0.334, 9.182, 20.214], [4.625, 5.663, 23.82], [3.889, 1.861, 16.334], [2.182, 5.663, 23.865], [4.538, 3.975, 19.618], [2.723, 0.079, 18.561], [8.568, 5.498, 19.638], [4.627, 9.165, 23.815], [5.988, 5.66, 22.342], [9.829, 6.899, 16.335], [8.775, 2.62, 17.042], [3.525, 4.436, 17.818], [3.687, 6.494, 15.197], [0.145, 5.766, 13.737], [5.264, 0.299, 15.797], [7.127, 10.096, 14.286], [1.4, 0.088, 15.622], [4.239, 0.668, 13.874], [2.736, 3.835, 14.973], [7.61, 3.625, 15.573], [8.741, 1.674, 14.451], [4.132, 3.752, 16.227], [7.05, 1.97, 18.279], [6.521, 1.884, 16.208], [7.467, 8.371, 12.056], [1.912, 5.744, 14.809], [0.148, 0.567, 18.066], [1.108, 7.758, 15.625], [4.899, 5.72, 14.09], [0.891, 5.425, 16.53], [6.667, 9.241, 16.466], [2.132, 9.065, 16.856]]}, "structure_after_r2SCAN": {"cell_angstrom": [10.5, 10.5, 29.0], "elements": "Si Si O O Si O Si O Si Si O O O O O O Si O O Si O O Si O O O O O Si O O O O Si O O Si Si O O Si O Si Si O O Si Si O O O O O O Si O O O O O O O Si O O Si O Si Si O O Si O O O Hf Hf O Hf Hf O Hf Hf O O O O O O Hf O O O O O O O O O Hf Hf O O O Hf Hf O O O Hf O O O O Hf O Hf O O Hf Hf O Hf Hf Hf Hf O O O O O Hf O Hf O O O O O Hf O O O Hf Zr O O O O Zr O O O O Zr O Ga Zr O O Zr O O Ga O O Zr", "tags": "10101111000111100010000110110000000110011110001110101001110001100001000111221222111212212211122122212112111212222121112212112121112222112121112211111111111111111111111", "positions_angstrom": [[0.559, 2.769, 11.89], [3.743, 7.962, 6.17], [2.601, 7.24, 18.08], [6.683, 7.696, 8.065], [9.072, 4.859, 12.857], [1.2, 7.747, 9.547], [7.69, 8.853, 15.096], [2.717, 5.631, 9.21], [7.82, 4.75, 7.223], [2.595, 2.684, 7.5], [5.491, 1.182, 6.337], [8.19, 7.382, 14.742], [3.445, 5.198, 12.733], [9.01, 9.584, 15.622], [6.772, 9.784, 9.873], [7.615, 5.301, 8.742], [2.109, 6.927, 8.48], [10.08, 1.79, 8.336], [6.198, 6.638, 10.509], [6.416, 6.373, 8.95], [4.412, 10.348, 8.299], [3.906, 3.559, 7.819], [4.159, 0.345, 6.762], [2.988, 1.988, 19.367], [6.006, 6.526, 13.152], [9.396, 4.462, 7.06], [3.857, 2.588, 12.419], [4.775, 0.589, 10.917], [6.806, 7.455, 6.454], [1.114, 6.364, 7.348], [6.284, 1.548, 8.833], [2.072, 2.208, 8.936], [2.573, 7.153, 5.318], [4.028, 4.717, 8.94], [5.128, 5.672, 8.287], [0.356, 1.593, 10.809], [10.508, 8.825, 9.29], [6.64, 1.864, 7.268], [7.368, 5.939, 6.198], [1.777, 3.744, 11.424], [7.549, 0.759, 13.278], [9.773, 3.726, 11.938], [7.948, 9.498, 10.972], [9.496, 8.738, 6.526], [3.752, 9.564, 5.87], [1.523, 3.654, 6.826], [4.725, 1.245, 12.414], [0.766, 1.296, 9.303], [4.304, 4.09, 10.403], [0.493, 5.216, 5.13], [8.349, 5.937, 11.896], [6.892, 3.44, 6.991], [3.633, 9.139, 15.879], [9.544, 8.254, 8.087], [1.056, 6.641, 5.756], [9.415, 9.077, 10.442], [6.226, 1.637, 12.935], [0.87, 10.195, 9.062], [3.296, 7.754, 7.735], [2.926, 1.389, 6.609], [8.011, 1.134, 6.87], [8.224, 0.312, 11.897], [3.348, 3.955, 11.714], [10.473, 7.84, 5.573], [5.292, 7.533, 5.838], [9.605, 1.288, 6.842], [10.063, 10.273, 6.46], [5.523, 0.273, 9.485], [0.107, 3.94, 6.122], [7.954, 8.522, 5.983], [10.096, 2.412, 5.734], [6.982, 6.806, 11.934], [7.907, 4.141, 13.693], [5.29, 0.013, 17.824], [1.514, 3.527, 21.731], [8.234, 0.026, 23.113], [6.6, 8.726, 18.228], [4.232, 7.032, 21.538], [2.987, 0.028, 23.123], [5.648, 1.778, 22.012], [5.458, 6.95, 17.93], [2.154, 1.468, 14.662], [1.38, 1.596, 18.171], [9.485, 3.531, 21.527], [8.2, 1.899, 19.515], [9.484, 0.029, 21.531], [4.283, 1.782, 23.489], [5.043, 8.79, 19.781], [4.233, 0.032, 21.535], [0.401, 5.278, 22.013], [0.005, 6.904, 17.759], [0.197, 1.602, 19.914], [7.823, -0.132, 17.987], [9.482, 7.03, 21.528], [1.513, 7.03, 21.733], [0.914, 2.058, 16.217], [9.531, 1.781, 23.487], [7.091, 8.779, 23.537], [7.091, 5.274, 23.542], [9.743, 0.893, 15.946], [5.648, 8.778, 22.015], [0.588, 3.506, 18.361], [5.414, 4.155, 15.099], [1.84, 1.779, 23.548], [9.348, 7.131, 19.407], [9.255, -0.08, 19.461], [2.927, 5.201, 19.72], [1.842, 8.779, 23.547], [0.872, 1.996, 13.261], [2.986, 7.029, 23.125], [6.763, 0.028, 21.721], [4.233, 3.536, 21.537], [1.513, 0.029, 21.735], [8.033, 4.956, 16.373], [0.4, 1.778, 22.016], [5.444, 1.765, 19.796], [6.833, 5.444, 17.964], [5.485, 5.292, 19.839], [9.532, 8.775, 23.487], [8.237, 7.025, 23.114], [9.466, 3.477, 19.476], [7.09, 1.776, 23.536], [4.023, 0.19, 19.385], [4.071, 6.872, 19.395], [0.399, 8.778, 22.016], [1.475, 5.393, 18.185], [6.763, 3.529, 21.722], [8.009, 7.219, 17.717], [5.915, 3.58, 17.86], [7.947, 8.686, 19.786], [6.76, 7.026, 21.729], [2.986, 3.528, 23.124], [9.532, 5.276, 23.484], [8.236, 3.526, 23.112], [0.181, 5.44, 19.896], [0.023, 8.784, 19.881], [4.283, 5.279, 23.499], [3.692, 1.567, 16.086], [1.84, 5.279, 23.544], [4.249, 3.628, 19.319], [2.449, -0.278, 18.253], [8.238, 5.108, 19.305], [4.285, 8.781, 23.493], [5.646, 5.276, 22.02], [9.608, 6.467, 15.905], [8.546, 2.349, 16.887], [3.265, 4.106, 17.561], [3.492, 6.236, 15.149], [-0.326, 5.503, 13.888], [5.052, -0.022, 15.539], [6.914, 9.932, 14.05], [1.166, -0.192, 15.327], [4.018, 0.415, 13.645], [2.566, 3.562, 14.745], [7.363, 3.286, 15.337], [8.507, 1.558, 14.306], [3.942, 3.45, 15.993], [6.78, 1.614, 18.033], [6.301, 1.564, 15.956], [7.43, 8.358, 11.964], [1.792, 5.486, 14.574], [-0.124, 0.227, 17.784], [0.922, 7.431, 15.321], [4.778, 5.597, 14.022], [0.788, 5.066, 16.248], [6.434, 8.895, 16.143], [1.898, 8.754, 16.546]]}, "run_times": ["melt and quench of 2 cells with the learned potential PET-MAD, 64 runs (167 atoms): 3,161 to 8,061 s each on 4 vCPUs (AMD EPYC).", "r²SCAN relaxation, 128 runs (167 atoms): 102 to 1,540 s each on 16 vCPUs (AMD EPYC, Intel Xeon).", "HSE06 single point, 4 runs (167 atoms): 429 to 644 s each on 16 vCPUs (AMD EPYC)."]}